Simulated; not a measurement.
{"material": "amorphous SiO₂/largely crystalline HfO₂ with an oxide layer of 75% Sm and 25% Al", "family": "dipole layers between amorphous silica and largely crystalline hafnia", "design": {"dopant": "Sm", "codopant": "Al", "share": 25}, "added_cations_1e14_per_cm2": {"Al": 1.81, "Sm": 5.44}, "method": "Learned potentials made this structure. NEP89 quenched the two films, and PET-MAD relaxed them, and then, with every mass set to 25 u, melted the middle of the stack at 5000 K, held it at 3200 K for 4.5 ps, cooled it to 1400 K in 9 ps and then to 100 K, and relaxed it. r²SCAN in our DFT code at 500 eV (PAW, Γ point, dipole correction) then relaxed it for up to 12 steps, towards 0.12 eV/Å. Atoms tagged 0 stayed where the potentials put them, and those tagged 2 moved as one body. The undoped stacks' and crystalline oxides' values were calculated beforehand in our DFT code, with the same PAW files. A threshold shift is the vacuum step of a blank, which is the same stack with a layer of HfO₂, less this stack's. The learned potential is poor for open 4f shells, so it melted Y in place of Sm, and only the DFT relaxation tells the two apart. There Sm is trivalent, with its 4f electrons held in the core, so their levels are left out of the gap.", "check_against_measurements": "This method missed its check: for six elements, differences between mean shifts were 0.32 V off, where 0.25 was allowed and predicting no change gives 0.44. That supports a large change's direction, and not its size. The other quantities are unchecked. Measured with Al alone, in other stacks: +40 mV for each 10¹⁴/cm² (Suarez-Segovia et al., IEEE Electron Device Letters), and +0.12 V for 0.56 nm of its oxide (Zheng et al., IEEE Transactions on Electron Devices, 2022). No measured shift was compared for Sm.", "limits": "There is no silicon channel, gate metal or fixed charge, and the layer was put at the interface by hand. The potentials have no explicit long-range electrostatics. PET-MAD's energies favour large dipoles more than r²SCAN's do, so it probably exaggerates differences between layers. The slab's free faces can set its gap. The melt's height is fixed by an assumed volume for each oxide, which the added thickness mostly repeats.", "note": "This is one small glass. Its step scatters from glass to glass by 0.6 to 1.2 V, depending on the layer, so only the mean of many is a prediction. A state's shares are as our DFT code divides it among the atoms, and another division would give other shares.", "caution": "Some of these results are doubtful; see the notes after them.", "zero_of_the_shifts": "The blank only adds HfO₂ to HfO₂, which should shift nothing, yet its vacuum step lies 0.26 ± 0.05 V from that of the stack with no layer, for an unknown cause. So the zero of these shifts is unsure by about that much, and those from the blank were mostly more negative than the measured ones.", "threshold_shift_of_all_cells_V": {"mean": -0.41, "standard_error": 0.08, "cells": 128, "mean_from_the_stack_with_no_layer": -0.145}, "r2SCAN": {"vacuum_step_hafnia_less_silica_eV": -1.53, "slab_gap_eV": 4.274, "highest_filled_state_shares": {"O": 0.95, "Si": 0.02, "Hf": 0.01, "Sm": 0.01, "Al": 0.0}, "lowest_empty_state_shares": {"O": 0.42, "Si": 0.0, "Hf": 0.54, "Sm": 0.04, "Al": 0.01}, "threshold_shift_V": -0.088, "largest_force_left_eV_per_angstrom": 0.106, "dopants": {"Al": {"effective_coordination_number": 4.44, "oxygen_bond_angstrom": 1.813, "share_of_its_oxygens_on_Si": 0.12, "share_of_its_oxygens_on_Hf": 0.62}, "Sm": {"effective_coordination_number": 5.63, "oxygen_bond_angstrom": 2.351, "share_of_its_oxygens_on_Si": 0.39, "share_of_its_oxygens_on_Hf": 0.65}}, "Si_O_Si_bridges": 42, "oxygens_on_one_Si": 12, "O_O_bonds": 0}, "structure_from_the_learned_potentials": {"cell_angstrom": [10.5, 10.5, 29.0], "elements": "O O O O O O Si Si O Si Si O Si Si O O O Si O O O O O Si O Si O O O O O O Si O O Si Si Si O Si O O O O Si O O O Si O O Si Si Si O Si O O O Si O Si O O O Si O O O Si O O O Hf O Hf O O Hf O O O O O Hf Hf O O O O O O Hf O Hf O O O O Hf O O O O O O Hf Hf Hf Hf O O Hf O O O Hf Hf O O O Hf O O O Hf Hf Hf O Hf O O O Hf Hf O O Hf O O O O O Hf O O Sm Sm O O Al O O O O O O Sm O Sm Al O Sm Sm", "tags": "01001011010111000000111110000110010111011001010100001110001000111111111121122112221212221211211211112221111212112222212221212222212112111211211111111111111111111111", "positions_angstrom": [[6.141, 8.973, 7.323], [8.649, 2.547, 12.996], [9.391, 1.949, 9.083], [10.166, 5.298, 6.277], [0.963, 7.775, 9.873], [6.963, 2.756, 8.436], [8.318, 3.198, 9.204], [0.708, 10.327, 13.079], [1.742, 6.793, 5.505], [4.416, 8.736, 10.54], [8.683, 5.002, 6.883], [7.03, 0.388, 13.073], [7.764, 3.755, 12.29], [1.561, 5.754, 16.476], [5.403, 3.307, 6.478], [3.148, 7.397, 7.682], [1.824, 9.548, 8.006], [3.17, 6.574, 6.277], [3.683, 3.306, 8.456], [4.172, 9.455, 9.073], [7.014, 7.26, 12.616], [8.564, 5.173, 12.36], [9.149, 7.414, 11.071], [3.467, 3.734, 10.051], [3.302, 8.723, 11.714], [0.199, 6.823, 6.028], [8.494, 9.266, 6.599], [4.538, 7.1, 5.549], [6.724, 8.22, 5.028], [3.261, 2.372, 10.898], [1.042, 1.864, 16.268], [7.877, 6.436, 6.662], [0.592, 8.653, 8.593], [2.288, 4.822, 10.406], [10.077, 9.801, 9.077], [9.026, 0.425, 9.551], [0.206, 7.77, 11.286], [5.576, 10.22, 12.66], [7.638, 0.006, 8.838], [7.952, 6.466, 11.581], [2.985, 2.806, 13.562], [3.407, 5.007, 6.529], [8.854, 4.558, 8.457], [0.993, 6.706, 12.174], [5.357, 8.448, 5.966], [7.045, 5.966, 10.335], [4.016, 9.436, 6.308], [0.873, 4.177, 12.471], [8.147, 7.855, 5.817], [7.968, 3.675, 6.198], [6.979, 1.038, 6.49], [7.304, 10.127, 7.311], [3.071, 1.73, 12.37], [5.495, 5.79, 9.907], [5.216, 9.077, 13.791], [4.506, 4.257, 7.445], [0.11, 7.644, 7.43], [5.345, 5.358, 8.358], [8.517, 0.61, 18.497], [3.329, 9.028, 7.757], [9.567, 7.525, 5.049], [6.842, 2.643, 6.826], [7.829, 3.33, 10.725], [8.83, 0.488, 11.162], [5.692, 9.561, 11.187], [8.508, 0.941, 12.675], [4.803, 4.501, 10.649], [1.065, 4.909, 17.835], [4.78, 7.183, 10.222], [1.839, 5.312, 11.93], [0.335, 9.172, 12.055], [1.571, 1.034, 12.409], [0.0, 3.423, 23.97], [3.926, 8.812, 17.905], [7.343, 7.559, 19.828], [10.498, 10.114, 22.445], [5.249, 8.996, 22.157], [6.814, 5.036, 20.327], [5.514, 6.694, 19.676], [5.248, 6.274, 21.958], [5.249, 3.744, 22.148], [6.997, 3.424, 23.968], [1.6, 9.803, 14.324], [8.748, 8.999, 22.152], [5.341, 0.751, 19.773], [6.998, 4.862, 22.438], [0.001, 6.23, 23.91], [10.496, 0.98, 23.922], [6.722, 2.35, 20.215], [1.748, 8.994, 22.153], [7.763, 8.738, 15.36], [5.466, 10.105, 18.055], [1.748, 7.522, 23.542], [3.638, 10.188, 20.306], [2.406, 0.34, 16.04], [8.75, 3.749, 22.156], [5.325, 5.122, 18.321], [1.859, 4.758, 15.267], [10.085, 7.484, 19.65], [6.488, 7.518, 14.447], [5.256, 1.023, 21.961], [8.749, 6.276, 21.955], [3.496, 8.67, 23.972], [7.058, 10.194, 20.371], [3.65, 7.587, 19.517], [3.564, 2.221, 20.049], [5.104, 3.678, 19.761], [1.749, 2.275, 23.546], [8.782, 5.931, 19.782], [5.248, 7.523, 23.545], [10.434, 10.254, 20.332], [8.744, 8.807, 17.666], [0.001, 4.86, 22.439], [3.499, 6.227, 23.914], [1.753, 6.271, 21.956], [10.497, 8.671, 23.969], [3.498, 10.108, 22.444], [8.964, 7.273, 16.432], [6.998, 6.23, 23.913], [6.999, 8.672, 23.97], [8.75, 1.028, 21.961], [8.826, 9.143, 19.627], [1.75, 3.742, 22.152], [8.759, 3.39, 18.494], [3.5, 3.421, 23.969], [3.5, 4.86, 22.439], [8.748, 7.526, 23.54], [5.25, 2.276, 23.543], [3.501, 0.979, 23.913], [8.677, 1.898, 19.902], [1.745, 1.022, 21.964], [4.762, 6.528, 14.94], [3.643, 5.014, 20.328], [6.999, 10.114, 22.446], [0.106, 3.168, 17.57], [3.32, 8.975, 16.027], [5.189, 2.318, 18.257], [8.749, 2.276, 23.547], [3.987, 1.371, 15.818], [10.455, 4.963, 20.361], [7.003, 0.981, 23.921], [4.355, 0.792, 12.69], [5.392, 7.424, 17.542], [1.98, 0.962, 19.847], [9.615, 3.699, 15.88], [3.158, 5.796, 12.791], [7.321, 10.423, 16.786], [1.746, 6.228, 19.726], [5.106, 4.159, 16.016], [6.858, 1.991, 16.167], [4.672, 5.894, 16.748], [0.421, 6.886, 16.152], [8.504, 5.908, 17.783], [2.946, 6.385, 17.081], [7.63, 6.101, 15.364], [9.773, 0.433, 13.612], [6.353, 3.876, 13.02], [4.45, 4.411, 13.856], [2.377, 10.459, 18.043], [0.659, 3.2, 14.266], [5.17, 2.413, 16.513], [0.424, 2.158, 19.313], [3.154, 7.984, 13.737], [7.629, 4.126, 16.545]]}, "structure_after_r2SCAN": {"cell_angstrom": [10.5, 10.5, 29.0], "elements": "O O O O O O Si Si O Si Si O Si Si O O O Si O O O O O Si O Si O O O O O O Si O O Si Si Si O Si O O O O Si O O O Si O O Si Si Si O Si O O O Si O Si O O O Si O O O Si O O O Hf O Hf O O Hf O O O O O Hf Hf O O O O O O Hf O Hf O O O O Hf O O O O O O Hf Hf Hf Hf O O Hf O O O Hf Hf O O O Hf O O O Hf Hf Hf O Hf O O O Hf Hf O O Hf O O O O O Hf O O Sm Sm O O Al O O O O O O Sm O Sm Al O Sm Sm", "tags": "01001011010111000000111110000110010111011001010100001110001000111111111121122112221212221211211211112221111212112222212221212222212112111211211111111111111111111111", "positions_angstrom": [[6.141, 8.973, 7.323], [8.777, 2.448, 12.98], [9.391, 1.949, 9.083], [10.166, 5.298, 6.277], [1.045, 7.8, 9.865], [6.963, 2.756, 8.436], [8.322, 3.189, 9.198], [0.902, 10.123, 13.011], [1.742, 6.793, 5.505], [4.497, 8.688, 10.514], [8.683, 5.002, 6.883], [7.257, 0.193, 13.082], [7.86, 3.646, 12.282], [1.947, 5.38, 16.397], [5.403, 3.307, 6.478], [3.148, 7.397, 7.682], [1.824, 9.548, 8.006], [3.17, 6.574, 6.277], [3.683, 3.306, 8.456], [4.172, 9.455, 9.073], [7.188, 7.125, 12.612], [8.689, 5.046, 12.272], [9.227, 7.257, 10.929], [3.548, 3.622, 10.065], [3.422, 8.674, 11.719], [0.199, 6.823, 6.028], [8.494, 9.266, 6.599], [4.538, 7.1, 5.549], [6.724, 8.22, 5.028], [3.464, 2.235, 10.894], [1.297, 1.512, 16.325], [7.877, 6.436, 6.662], [0.592, 8.653, 8.593], [2.325, 4.642, 10.415], [10.077, 9.801, 9.077], [9.038, 0.423, 9.533], [0.263, 7.614, 11.247], [5.803, 10.011, 12.654], [7.638, 0.006, 8.838], [8.048, 6.334, 11.516], [2.983, 2.351, 13.553], [3.407, 5.007, 6.529], [8.854, 4.558, 8.457], [1.038, 6.512, 12.078], [5.357, 8.448, 5.966], [7.078, 5.877, 10.311], [4.016, 9.436, 6.308], [0.95, 4.0, 12.5], [8.147, 7.855, 5.817], [7.968, 3.675, 6.198], [6.979, 1.038, 6.49], [7.304, 10.127, 7.311], [3.237, 1.413, 12.272], [5.523, 5.732, 9.912], [5.491, 8.874, 13.8], [4.506, 4.257, 7.445], [0.11, 7.644, 7.43], [5.345, 5.358, 8.358], [9.052, 0.38, 18.364], [3.329, 9.028, 7.757], [9.567, 7.525, 5.049], [6.842, 2.643, 6.826], [7.839, 3.227, 10.722], [8.952, 0.425, 11.146], [5.848, 9.404, 11.149], [8.684, 0.846, 12.664], [4.859, 4.434, 10.648], [1.408, 4.57, 17.747], [4.814, 7.13, 10.192], [1.89, 5.133, 11.929], [0.292, 8.912, 12.193], [1.802, 0.617, 12.104], [0.531, 3.048, 23.89], [4.369, 8.565, 17.859], [7.848, 7.223, 19.735], [11.03, 9.738, 22.365], [5.78, 8.62, 22.078], [7.328, 4.698, 20.256], [6.023, 6.388, 19.643], [5.779, 5.898, 21.878], [5.78, 3.368, 22.068], [7.528, 3.049, 23.888], [1.795, 9.682, 14.29], [9.28, 8.623, 22.072], [5.858, 0.437, 19.705], [7.53, 4.487, 22.358], [0.532, 5.854, 23.83], [11.028, 0.605, 23.842], [7.202, 2.014, 20.209], [2.279, 8.618, 22.073], [8.163, 8.415, 15.256], [5.915, 9.835, 17.968], [2.279, 7.146, 23.462], [4.153, 9.868, 20.22], [2.692, 0.077, 16.034], [9.281, 3.373, 22.076], [5.892, 4.88, 18.228], [2.263, 4.352, 15.226], [10.576, 7.114, 19.568], [6.744, 7.247, 14.473], [5.787, 0.647, 21.881], [9.28, 5.9, 21.876], [4.027, 8.294, 23.892], [7.622, 9.896, 20.266], [4.204, 7.308, 19.458], [4.105, 1.894, 19.92], [5.656, 3.369, 19.668], [2.28, 1.899, 23.467], [9.288, 5.515, 19.684], [5.779, 7.147, 23.465], [10.942, 9.878, 20.253], [9.321, 8.506, 17.53], [0.532, 4.485, 22.359], [4.03, 5.852, 23.834], [2.284, 5.895, 21.876], [11.028, 8.295, 23.889], [4.03, 9.732, 22.364], [9.388, 6.968, 16.282], [7.529, 5.855, 23.833], [7.53, 8.296, 23.891], [9.281, 0.653, 21.881], [9.366, 8.77, 19.494], [2.282, 3.366, 22.072], [9.167, 3.192, 18.641], [4.031, 3.046, 23.889], [4.031, 4.484, 22.359], [9.279, 7.15, 23.46], [5.781, 1.901, 23.463], [4.032, 0.604, 23.833], [9.145, 1.533, 19.894], [2.276, 0.646, 21.884], [5.004, 6.248, 14.906], [4.211, 4.69, 20.246], [7.53, 9.738, 22.366], [0.43, 2.844, 17.6], [3.582, 8.701, 16.018], [5.815, 2.057, 18.15], [9.28, 1.9, 23.467], [4.258, 1.132, 15.832], [10.971, 4.598, 20.296], [7.534, 0.606, 23.841], [4.603, 0.614, 12.652], [5.78, 7.18, 17.348], [2.475, 0.683, 19.786], [9.905, 3.386, 15.963], [3.21, 5.6, 12.786], [7.79, 10.196, 16.63], [2.241, 5.936, 19.578], [5.347, 3.877, 16.02], [7.17, 1.733, 15.928], [5.028, 5.622, 16.698], [0.849, 6.527, 15.983], [9.003, 5.672, 17.698], [3.297, 6.015, 17.105], [7.937, 5.825, 15.323], [10.045, 0.432, 13.548], [6.474, 3.758, 13.033], [4.45, 4.075, 13.886], [2.784, 10.163, 18.024], [0.731, 2.792, 14.217], [5.521, 2.121, 16.421], [0.875, 1.847, 19.345], [3.356, 7.762, 13.76], [7.855, 3.895, 16.62]]}, "notes_on_the_results": {"known_limit": "Where our DFT code holds a lanthanide's 4f shell in the core, it uses pslibrary's PAW files with an added f projector. That projector was set by agreement with VASP, so a repeat in VASP isn't wholly independent. "}, "run_times": ["melt and quench of 2 cells with the learned potential PET-MAD, 64 runs (164 atoms): 2,030 to 4,439 s each on 4 vCPUs (AMD EPYC, Intel Xeon).", "r²SCAN relaxation in our DFT code, 128 runs (164 atoms): 111 to 1,265 s each on 16 vCPUs (AMD EPYC, Intel Xeon).", "HSE06 single point in our DFT code, 4 runs (164 atoms): 467 to 897 s each on 16 vCPUs (AMD EPYC, Intel Xeon)."]}